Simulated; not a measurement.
{"material": "amorphous SiO₂/largely crystalline HfO₂ with an oxide layer of 50% Mg and 50% Rb", "family": "dipole layers between amorphous silica and largely crystalline hafnia", "design": {"dopant": "Rb", "codopant": "Mg", "share": 50}, "added_cations_1e14_per_cm2": {"Mg": 3.63, "Rb": 3.63}, "method": "Learned potentials made this structure. NEP89 quenched the two films, and PET-MAD relaxed them, and then, with every mass set to 25 u, melted the middle of the stack at 5000 K, held it at 3200 K for 4.5 ps, cooled it to 1400 K in 9 ps and then to 100 K, and relaxed it. r²SCAN at 500 eV (PAW, Γ point, dipole correction) then relaxed it for up to 12 steps, towards 0.12 eV/Å. Atoms tagged 0 stayed where the potentials put them, and those tagged 2 moved as one body. The undoped stacks' and crystalline oxides' values were calculated beforehand in the DFT code, with the same PAW files. A threshold shift is the vacuum step of a blank, which is the same stack with a layer of HfO₂, less this stack's.", "check_against_measurements": "This method missed its check: for six elements, differences between mean shifts were 0.32 V off, where 0.25 was allowed and predicting no change gives 0.44. That supports a large change's direction, and not its size. The other quantities are unchecked. No measured shift was compared for Rb.", "limits": "There is no silicon channel, gate metal or fixed charge, and the layer was put at the interface by hand. The potentials have no explicit long-range electrostatics. PET-MAD's energies favour large dipoles more than r²SCAN's do, so it probably exaggerates differences between layers. The slab's free faces can set its gap. The melt's height is fixed by an assumed volume for each oxide, which the added thickness mostly repeats.", "note": "This is one small glass. Its step scatters from glass to glass by 0.6 to 1.2 V, depending on the layer, so only the mean of many is a prediction. A state's shares are as the DFT code divides it among the atoms, and another division would give other shares.", "zero_of_the_shifts": "The blank only adds HfO₂ to HfO₂, which should shift nothing, yet its vacuum step lies 0.26 ± 0.05 V from that of the stack with no layer, for an unknown cause. So the zero of these shifts is unsure by about that much, and those from the blank were mostly more negative than the measured ones.", "threshold_shift_of_all_cells_V": {"mean": -1.329, "standard_error": 0.092, "cells": 126, "mean_from_the_stack_with_no_layer": -1.071}, "r2SCAN": {"vacuum_step_hafnia_less_silica_eV": -0.416, "slab_gap_eV": 3.994, "highest_filled_state_shares": {"O": 0.93, "Si": 0.0, "Hf": 0.05, "Rb": 0.02, "Mg": 0.0}, "lowest_empty_state_shares": {"O": 0.59, "Si": 0.08, "Hf": 0.09, "Rb": 0.12, "Mg": 0.11}, "threshold_shift_V": -0.999, "largest_force_left_eV_per_angstrom": 0.118, "dopants": {"Mg": {"effective_coordination_number": 4.28, "oxygen_bond_angstrom": 2.037, "share_of_its_oxygens_on_Si": 0.47, "share_of_its_oxygens_on_Hf": 0.53}, "Rb": {"effective_coordination_number": 6.88, "oxygen_bond_angstrom": 3.04, "share_of_its_oxygens_on_Si": 0.72, "share_of_its_oxygens_on_Hf": 0.31}}, "Si_O_Si_bridges": 43, "oxygens_on_one_Si": 10, "O_O_bonds": 0}, "structure_from_the_learned_potentials": {"cell_angstrom": [10.5, 10.5, 29.0], "elements": "O O O O O Si Si O Si Si Si O Si Si O O O Si O Si Si O O Si Si Si O O O O O Si O O O O O O O O Si O O O Si O O O O O O O O Si O O O Si Si O Si Si Si O Si O Si O O O O O Hf O O O Hf O Hf O O O O O O O Hf O O O Hf Hf O O O O Hf O O O O O O Hf Hf O Hf O Hf O O Hf O O Hf Hf O O Hf O Hf O Hf O Hf O Hf O O Hf O Hf O O Hf O O O O O O O Hf Hf Rb Mg Rb O Mg O O O Mg Rb O O Rb Mg", "tags": "10101100000011110010110100110001001100111010000101011100101101001011011021122222121211221221222121211111111222211122211221121112221212122121121111111111111111", "positions_angstrom": [[10.449, 6.743, 11.54], [6.463, 9.793, 5.382], [8.208, 5.602, 12.461], [7.145, 3.904, 5.763], [5.496, 5.702, 12.505], [9.424, 0.8, 9.162], [5.062, 9.721, 6.221], [4.737, 3.018, 6.306], [2.286, 0.317, 6.3], [1.471, 7.931, 7.569], [6.609, 5.971, 8.656], [3.157, 4.156, 8.036], [4.474, 2.6, 14.915], [9.734, 5.322, 11.917], [1.352, 8.217, 9.154], [3.859, 4.041, 14.527], [5.326, 6.929, 8.281], [5.747, 4.28, 6.498], [2.226, 6.726, 12.971], [3.699, 2.698, 7.496], [0.97, 7.643, 12.441], [4.208, 1.36, 11.308], [3.79, 0.089, 5.664], [4.855, 0.703, 12.667], [8.681, 3.822, 6.331], [6.807, 9.943, 8.65], [10.324, 10.226, 9.981], [4.461, 8.202, 11.35], [4.597, 8.189, 6.111], [6.177, 4.528, 8.049], [0.676, 4.201, 8.675], [3.4, 1.503, 9.912], [8.748, 3.639, 7.951], [8.982, 10.395, 5.443], [0.149, 4.472, 12.928], [6.773, 5.886, 10.247], [1.889, 9.407, 7.012], [8.011, 6.479, 7.935], [9.729, 2.212, 9.895], [7.778, 0.668, 9.209], [2.202, 4.243, 9.369], [4.516, 2.015, 8.715], [2.437, 9.47, 15.436], [9.978, 0.842, 7.66], [9.97, 1.032, 6.044], [5.452, 10.163, 7.76], [8.366, 7.775, 5.62], [2.342, 2.725, 10.08], [2.732, 6.909, 7.317], [1.437, 8.985, 11.602], [0.962, 0.732, 5.436], [0.2, 8.138, 13.752], [2.494, 0.136, 9.763], [1.315, 9.526, 10.085], [9.45, 2.54, 5.684], [2.49, 1.681, 7.174], [6.992, 7.859, 12.12], [7.912, 9.303, 5.961], [5.892, 8.836, 11.396], [6.49, 9.043, 9.899], [9.066, 6.73, 6.675], [6.868, 6.263, 11.85], [4.341, 6.862, 6.972], [4.889, 5.607, 6.067], [3.741, 10.352, 15.195], [9.337, 5.275, 5.993], [9.763, 3.706, 9.228], [6.093, 10.301, 12.146], [0.046, 7.358, 7.005], [2.653, 5.361, 10.368], [9.332, 4.607, 10.482], [7.828, 9.237, 7.595], [9.468, 9.457, 22.077], [1.103, 7.874, 17.727], [1.656, 2.59, 19.284], [0.081, 0.707, 21.798], [6.8, 7.706, 23.168], [5.648, 2.457, 23.608], [4.209, 2.455, 22.088], [2.84, 9.448, 23.55], [1.192, 9.343, 19.814], [0.396, 5.957, 23.614], [8.838, 9.451, 19.843], [5.649, 5.96, 23.608], [10.092, 9.306, 16.108], [7.027, 2.977, 18.396], [6.8, 4.207, 23.174], [2.839, 5.951, 23.562], [8.936, 0.559, 17.765], [0.082, 4.205, 21.801], [9.466, 2.457, 22.08], [10.489, 6.105, 17.767], [2.803, 0.705, 21.603], [5.329, 4.205, 21.792], [2.84, 2.447, 23.567], [5.52, 2.689, 16.198], [9.467, 5.957, 22.076], [1.488, 5.663, 19.012], [0.397, 2.454, 23.618], [7.249, 4.078, 14.62], [4.168, 2.503, 20.025], [6.144, 0.529, 18.798], [3.941, 6.069, 19.977], [10.277, 9.546, 18.141], [7.145, 4.101, 16.471], [6.256, 8.029, 18.454], [7.864, 7.535, 19.453], [5.33, 7.703, 21.782], [4.211, 5.953, 22.087], [2.806, 7.693, 21.602], [8.087, 2.46, 23.546], [2.523, 7.805, 19.433], [9.131, 2.482, 19.982], [0.759, 6.023, 15.85], [1.548, 7.702, 23.187], [1.547, 4.202, 23.194], [8.056, 4.207, 21.589], [6.801, 5.678, 19.307], [5.094, 6.236, 18.212], [8.056, 0.711, 21.588], [6.797, 0.707, 23.171], [3.753, 7.644, 17.836], [2.34, 0.627, 19.405], [8.088, 9.457, 23.538], [2.782, 4.156, 19.519], [3.335, 1.494, 15.29], [5.05, 2.177, 18.251], [2.804, 4.194, 21.609], [0.398, 9.454, 23.615], [4.213, 9.453, 22.08], [1.154, 0.369, 17.856], [1.549, 0.703, 23.189], [3.715, 0.776, 17.964], [0.084, 7.707, 21.793], [8.252, 4.235, 19.474], [5.649, 9.457, 23.601], [8.088, 5.961, 23.54], [5.966, 5.678, 16.378], [8.058, 7.705, 21.586], [3.8, 9.393, 19.885], [9.353, 5.936, 19.898], [5.327, 0.707, 21.786], [7.976, 0.86, 19.377], [1.015, 8.185, 15.585], [7.51, 8.792, 15.382], [5.545, 5.099, 14.346], [1.148, 1.406, 12.69], [8.99, 4.595, 17.499], [1.487, 5.274, 14.107], [9.061, 7.556, 17.878], [5.028, 9.903, 15.996], [4.212, 4.236, 18.082], [4.908, 9.522, 18.039], [0.386, 2.397, 16.632], [3.858, 10.29, 13.518], [5.302, 1.968, 13.594], [6.772, 2.946, 10.962], [3.693, 6.455, 11.607]]}, "structure_after_r2SCAN": {"cell_angstrom": [10.5, 10.5, 29.0], "elements": "O O O O O Si Si O Si Si Si O Si Si O O O Si O Si Si O O Si Si Si O O O O O Si O O O O O O O O Si O O O Si O O O O O O O O Si O O O Si Si O Si Si Si O Si O Si O O O O O Hf O O O Hf O Hf O O O O O O O Hf O O O Hf Hf O O O O Hf O O O O O O Hf Hf O Hf O Hf O O Hf O O Hf Hf O O Hf O Hf O Hf O Hf O Hf O O Hf O Hf O O Hf O O O O O O O Hf Hf Rb Mg Rb O Mg O O O Mg Rb O O Rb Mg", "tags": "10101100000011110010110100110001001100111010000101011100101101001011011021122222121211221221222121211111111222211122211221121112221212122121121111111111111111", "positions_angstrom": [[10.301, 6.702, 11.428], [6.463, 9.793, 5.382], [8.024, 5.584, 12.447], [7.145, 3.904, 5.763], [5.255, 5.778, 12.376], [9.399, 0.811, 9.15], [5.062, 9.721, 6.221], [4.737, 3.018, 6.306], [2.286, 0.317, 6.3], [1.471, 7.931, 7.569], [6.609, 5.971, 8.656], [3.157, 4.156, 8.036], [3.738, 2.714, 14.706], [9.555, 5.325, 11.882], [1.334, 8.222, 9.143], [3.138, 4.154, 14.232], [5.326, 6.929, 8.281], [5.747, 4.28, 6.498], [2.008, 6.742, 12.952], [3.699, 2.698, 7.496], [0.753, 7.631, 12.385], [4.221, 1.273, 11.191], [3.79, 0.089, 5.664], [4.511, 0.674, 12.674], [8.681, 3.822, 6.331], [6.807, 9.943, 8.65], [10.243, 10.198, 9.963], [4.314, 8.304, 11.269], [4.597, 8.189, 6.111], [6.177, 4.528, 8.049], [0.676, 4.201, 8.675], [3.357, 1.49, 9.862], [8.748, 3.639, 7.951], [8.982, 10.395, 5.443], [-0.08, 4.461, 12.916], [6.733, 5.937, 10.241], [1.889, 9.407, 7.012], [8.011, 6.479, 7.935], [9.758, 2.208, 9.885], [7.764, 0.704, 9.157], [2.19, 4.252, 9.355], [4.516, 2.015, 8.715], [1.652, 9.656, 15.202], [9.978, 0.842, 7.66], [9.97, 1.032, 6.044], [5.452, 10.163, 7.76], [8.366, 7.775, 5.62], [2.347, 2.746, 10.074], [2.732, 6.909, 7.317], [1.311, 8.952, 11.581], [0.962, 0.732, 5.436], [-0.188, 8.096, 13.578], [2.386, 0.16, 9.738], [1.242, 9.524, 10.081], [9.45, 2.54, 5.684], [2.49, 1.681, 7.174], [6.816, 7.878, 12.155], [7.912, 9.303, 5.961], [5.753, 8.903, 11.444], [6.449, 9.208, 9.999], [9.066, 6.73, 6.675], [6.699, 6.293, 11.842], [4.341, 6.862, 6.972], [4.889, 5.607, 6.067], [2.98, 10.492, 14.995], [9.337, 5.275, 5.993], [9.75, 3.71, 9.225], [5.839, 10.261, 12.417], [0.046, 7.358, 7.005], [2.581, 5.408, 10.322], [9.206, 4.572, 10.457], [7.828, 9.237, 7.595], [8.381, 9.642, 21.874], [0.118, 8.038, 17.607], [0.614, 2.8, 19.021], [-1.006, 0.893, 21.594], [5.713, 7.892, 22.965], [4.561, 2.642, 23.404], [3.122, 2.641, 21.884], [1.753, 9.634, 23.346], [0.163, 9.566, 19.596], [-0.691, 6.143, 23.41], [7.821, 9.621, 19.626], [4.562, 6.146, 23.404], [9.264, 9.373, 15.847], [6.052, 3.13, 18.236], [5.714, 4.393, 22.97], [1.752, 6.137, 23.358], [7.866, 0.654, 17.502], [-1.005, 4.391, 21.597], [8.379, 2.643, 21.877], [9.547, 6.256, 17.56], [1.716, 0.891, 21.399], [4.242, 4.391, 21.588], [1.753, 2.633, 23.363], [4.611, 2.873, 16.073], [8.38, 6.143, 21.873], [0.455, 5.839, 18.879], [-0.69, 2.64, 23.414], [6.462, 4.179, 14.55], [3.108, 2.69, 19.817], [5.111, 0.722, 18.69], [2.926, 6.267, 19.756], [9.279, 9.713, 17.91], [6.209, 4.294, 16.387], [5.232, 8.201, 18.282], [6.868, 7.708, 19.231], [4.243, 7.889, 21.579], [3.124, 6.139, 21.884], [1.719, 7.879, 21.398], [7.0, 2.646, 23.342], [1.507, 8.007, 19.243], [8.121, 2.642, 19.782], [0.068, 6.132, 15.771], [0.462, 7.888, 22.983], [0.46, 4.388, 22.99], [6.969, 4.392, 21.385], [5.808, 5.823, 19.016], [4.076, 6.42, 17.998], [6.969, 0.897, 21.385], [5.71, 0.893, 22.967], [2.723, 7.821, 17.602], [1.3, 0.845, 19.167], [7.001, 9.643, 23.335], [1.76, 4.335, 19.312], [2.55, 1.631, 14.948], [4.05, 2.354, 18.082], [1.717, 4.38, 21.406], [-0.689, 9.64, 23.411], [3.126, 9.639, 21.876], [0.12, 0.576, 17.608], [0.462, 0.889, 22.985], [2.704, 0.985, 17.733], [-1.003, 7.893, 21.589], [7.273, 4.411, 19.309], [4.562, 9.642, 23.397], [7.001, 6.146, 23.337], [5.013, 5.863, 16.16], [6.972, 7.89, 21.382], [2.766, 9.59, 19.668], [8.314, 6.129, 19.718], [4.24, 0.893, 21.582], [6.97, 1.034, 19.156], [0.285, 8.31, 15.492], [6.619, 8.949, 15.317], [4.829, 5.282, 14.186], [0.772, 1.613, 12.491], [8.054, 4.75, 17.335], [1.266, 5.266, 14.119], [8.073, 7.703, 17.654], [4.208, 10.107, 15.904], [3.196, 4.426, 17.865], [3.916, 9.713, 17.895], [-0.768, 2.524, 16.263], [3.334, 10.334, 13.358], [4.744, 2.023, 13.566], [6.715, 2.981, 11.458], [3.484, 6.585, 11.536]]}, "run_times": ["melt and quench of 2 cells with the learned potential PET-MAD, 64 runs (158 atoms): 4,064 to 5,571 s each on 4 vCPUs (AMD EPYC).", "r²SCAN relaxation, 126 runs (158 atoms): 115 to 1,168 s each on 16 vCPUs (AMD EPYC, Intel Xeon).", "HSE06 single point, 4 runs (158 atoms): 514 to 966 s each on 16 vCPUs (AMD EPYC, Intel Xeon)."]}